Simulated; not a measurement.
{"formula": "La2PtGa2", "space_group": "C2/m", "property": "electric field gradients and quadrupole couplings", "method": {"name": "r²SCAN", "program": "dft", "known_error": "These runs use's own PAW data, which differ from the ground state's."}, "notes": ["The gradients are for atoms at rest. Vzz is the tensor's principal value of largest size. A coupling is the size of eQVzz/h, for the isotope's tabulated quadrupole moment Q (Stone, IAEA, INDC(NDS)-0833, 2021). A site's number counts its element's sites in the structure's order.", "Spin–orbit coupling is left out, which can move the gradients at and beside Pt. In our tests it moved some heavy elements' by next to nothing, and Bi's in Bi₂Se₃ by over half.", "We haven't compared a gradient at Pt with measurement, so the known error doesn't cover it."], "caution": "Some of these results are doubtful; see the notes after them.", "structure": {"cell": {"a": 11.251, "b": 4.414, "c": 11.727, "beta": 120.44}, "sites": [["La", "4i", 0.0594, 0, 0.3514], ["La", "4i", 0.2037, 0, 0.115], ["Pt", "4i", 0.2532, 0, 0.6824], ["Ga", "4i", 0.3759, 0, 0.4219], ["Ga", "4i", 0.4919, 0, 0.1096]], "relaxed_in": "r²SCAN", "starting_structure": "a calculated one from the Alexandria database"}, "values": {"sites": {"La1": {"Vzz_1e21_V_per_m2": 6.4, "asymmetry": 0.45, "isotope": "139La", "quadrupole_coupling_size_MHz": 31.9, "highest_NQR_line_MHz": 6.69}, "La2": {"Vzz_1e21_V_per_m2": -4.65, "asymmetry": 0.83, "isotope": "139La", "quadrupole_coupling_size_MHz": 23.2, "highest_NQR_line_MHz": 4.6}, "Pt": {"Vzz_1e21_V_per_m2": 43.1, "asymmetry": 0.05, "Vzz_axis": "at 90° to its shortest bond (to Ga)"}, "Ga1": {"Vzz_1e21_V_per_m2": 6.36, "asymmetry": 0.14, "isotope": "69Ga", "quadrupole_coupling_size_MHz": 26.3, "highest_NQR_line_MHz": 13.2}, "Ga2": {"Vzz_1e21_V_per_m2": -2.06, "asymmetry": 0.03, "isotope": "69Ga", "quadrupole_coupling_size_MHz": 8.51, "highest_NQR_line_MHz": 4.26}}}, "ground_state": {"method": "r²SCAN", "program": "dft", "energy_above_hull_meV_per_atom": 78, "magnetic_order": "none"}, "notes_on_the_results": {"notes": ["By Löwdin's projections in the DFT code, Pt's d orbitals hold 8.97 electrons, and dxy + dx²−y² − (dxz + dyz)/2 − dz² is −0.08, with z along the axis of Vzz. These counts move charge from anions to cations, so they compare only between sites with like neighbours, and to about 0.03 electron. A positive imbalance makes Vzz more positive, but uneven p orbitals, which aren't counted, often outweigh it.", "The gradient at Pt is what is left of large parts that cancel.", "At La1, La2, Ga1 and Ga2, a coarser mesh of k-points may change the gradient by up to a quarter, or by 0.04 × 10²¹ V/m² where it is small.", "Where the asymmetry is near 1, Vzz's sign and axis say little.", "The remaining notes are on the crystal's structure and ground state.", "The crystal's relaxation moved far from the starting structure."]}, "run_times": {"this_property": ["r²SCAN single point with electric field gradients (10 atoms, 1,920 k-points): 74 s on 16 vCPUs (Intel Xeon).", "r²SCAN single point with electric field gradients on a coarser k-mesh as a check (10 atoms, 960 k-points): 3.1 min on 4 vCPUs (Intel Xeon).", "r²SCAN single point (10 atoms, 450 k-points): 26 s on 16 vCPUs (AMD EPYC).", "Together these used 39 vCPU-minutes."]}}